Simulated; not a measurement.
{"formula": "C16H17NO3S2", "space_group": "P-1", "property": "band gap", "method": {"name": "HSE06, without phonons or spin–orbit coupling, but for the values that name the coupling", "program": "dft", "known_error": ""}, "notes": ["Coordinates of k are in the reciprocal axes of the conventional cell."], "values": {"band_gap_eV": 3.13, "gap_type": "direct", "valence_top_at": "Γ", "conduction_bottom_at": "Γ", "least_direct_gap_eV": 3.13, "band_gap_with_spin_orbit_eV": 3.13}, "structure": {"cell": {"a": 6.629, "b": 7.862, "c": 15.033, "alpha": 74.96, "beta": 88.9, "gamma": 78.01}, "sites": [["C", "2i", 0.0208, 0.3017, 0.399], ["C", "2i", 0.035, 0.9581, 0.6462], ["C", "2i", 0.0535, 0.329, 0.8432], ["C", "2i", 0.0656, 0.2728, 0.948], ["C", "2i", 0.0829, 0.173, 0.3494], ["C", "2i", 0.1529, 0.6979, 0.5478], ["C", "2i", 0.2073, 0.9586, 0.5926], ["C", "2i", 0.2179, 0.4425, 0.8183], ["C", "2i", 0.2666, 0.1814, 0.2974], ["C", "2i", 0.2611, 0.2261, 0.6238], ["C", "2i", 0.2664, 0.8278, 0.5437], ["C", "2i", 0.2977, 0.4517, 0.3436], ["C", "2i", 0.342, 0.0468, 0.2438], ["C", "2i", 0.368, 0.316, 0.2956], ["C", "2i", 0.3724, 0.1932, 0.0542], ["C", "2i", 0.392, 0.3436, 0.8894], ["H", "2i", -0.0135, 0.0605, 0.6827], ["H", "2i", 0.0362, 0.6293, 0.0221], ["H", "2i", 0.0263, 0.1417, 0.9763], ["H", "2i", 0.0928, 0.2083, 0.8178], ["H", "2i", 0.1014, 0.5989, 0.1828], ["H", "2i", 0.1069, 0.3008, 0.5978], ["H", "2i", 0.1588, 0.578, 0.8267], ["H", "2i", 0.1954, 0.5989, 0.5087], ["H", "2i", 0.2602, 0.1757, 0.6988], ["H", "2i", 0.2706, 0.4548, 0.7482], ["H", "2i", 0.3298, 0.9103, 0.2806], ["H", "2i", 0.3729, 0.3119, 0.6068], ["H", "2i", 0.4005, 0.8342, 0.5016], ["H", "2i", 0.4842, 0.431, 0.907], ["H", "2i", 0.5056, 0.3268, 0.2564], ["H", "2i", 0.5013, 0.0488, 0.2237], ["H", "2i", 0.4961, 0.2343, 0.8683], ["O", "2i", 0.1281, 0.4332, 0.397], ["O", "2i", 0.3276, 0.0819, 0.5821], ["O", "2i", 0.3714, 0.582, 0.3421], ["N", "2i", 0.2825, 0.2659, 0.9709], ["S", "2i", 0.1941, 0.1062, 0.136], ["S", "2i", 0.3794, 0.8183, 0.9217]], "relaxed_in": "r²SCAN+rVV10", "starting_structure": "a measured one from the Crystallography Open Database"}, "ground_state": {"method": "r²SCAN+rVV10", "program": "dft", "energy_above_hull_meV_per_atom": 191, "band_gap_eV": 2.37, "magnetic_order": "none"}, "notes_on_the_results": {"notes": ["The valence bands are as high at the zone-boundary point k = (0.5, 0.5, 0.5), to within 0.01 eV.", "Spin–orbit coupling doesn't change the gap in r²SCAN on this structure, and so is taken not to change HSE06's.", "The remaining notes are on the crystal's structure and ground state.", "Its volume ends 6% smaller than in the measured structure from which it began. The calculation leaves out thermal and zero-point expansion."]}, "run_times": {"this_property": ["HSE06 single point with band energies (78 atoms, 12 k-points, bands at 7 k-points): 37 s on 32 vCPUs (AMD EPYC).", "r²SCAN single point, 2 runs (78 atoms): 20 s (18 k-points) and 26 s (60 k-points) on 16 vCPUs.", "r²SCAN single point with band energies, 2 runs (78 atoms, 18 k-points): 20 s (bands at 45 k-points) and 39 s (bands at 70 k-points) on 16 vCPUs (AMD EPYC).", "r²SCAN+SOC single point with band energies (78 atoms, 18 k-points, with a search for the band edges over many further k-points): 34 s on 16 vCPUs (AMD EPYC).", "Together these used 57 vCPU-minutes.", "Of these, the runs added for a study of the band edges with spin–orbit coupling (methods run: r²SCAN, r²SCAN+SOC) used 37 vCPU-minutes.", "A calculation may also rest on runs that weren't added for it."]}}